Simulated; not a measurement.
{"formula": "NaAg3F6", "space_group": "Amm2", "property": "relaxed structure and formation energy", "method": {"name": "r²SCAN", "program": "dft", "known_error": "On oxides and halides in our tests, it missed measured formation enthalpies by 0.07 eV per atom and volumes by 1% on average. Its competing phases and elements may have used any of our builds. Put on one zero, their energies agreed within 0.13 meV per atom in nine of ten, but about one magnetic run in fifty ended in another state."}, "notes": ["A learned potential took the relaxation's first steps, and DFT finished it. No distortion of lower symmetry was looked for, except any that an order of spins or orbitals brings, so the crystal may be unstable against one.", "The hull is built from a list of measured and predicted phases of these elements, in the same method. Most of those were relaxed by a learned potential and then loosely by DFT, which in a few left the potential's cell as it was.", "In our tests the cohesive energies of 22 transition metals missed by 0.4 eV per atom on average, and a compound carries its elements' errors in proportion.", "A label such as Ag1 counts that element's sites, in the structure's order.", "The formation energy is relative to bcc Na, fcc Ag and F₂ molecules.", "Its gap is called direct or indirect in the zone of the magnetic cell, which is twice as large as the crystal's primitive cell and folds its bands.", "r²SCAN can choose the wrong magnetic order, or give one to a crystal that really has none."], "caution": "Some of these results are doubtful; see the notes after them.", "structure": {"cell": {"a": 3.703, "b": 7.462, "c": 11.198}, "sites": [["Na", "2a", 0, 0, 0], ["Ag", "2a", 0, 0, 0.491], ["Ag", "4e", 0.5, 0.2403, 0.7435], ["F", "2b", 0.5, 0, 0.1563], ["F", "2b", 0.5, 0, 0.8579], ["F", "4d", 0, 0.2, 0.3661], ["F", "4d", 0, 0.2049, 0.6143]], "relaxed_in": "r²SCAN", "before_relaxation": {"source": "a calculated one from the Alexandria database", "space_group": "Cmmm", "cell": {"a": 7.75, "b": 11.463, "c": 3.706}, "sites": [["Na", "2a", 0, 0, 0], ["Ag", "2b", 0.5, 0, 0], ["Ag", "4f", 0.25, 0.25, 0.5], ["F", "4j", 0, 0.1512, 0.5], ["F", "8p", 0.1952, 0.3753, 0]]}}, "values": {"formation_energy_eV_per_atom": -1.585, "energy_above_hull_meV_per_atom": 44, "cohesive_energy_eV_per_atom": 3.08, "band_gap_eV": 0.21, "gap_is_direct": false, "least_direct_gap_eV": 0.4, "density_g_per_cm3": 4.94, "volume_Å3_per_atom": 15.47, "magnetic_order": "antiferromagnetic", "kind_of_order_is_decided_in_this_method": true, "net_moment_μB_per_formula_unit": 0.0, "dimensions_of_bonding": 3, "is_polar": true, "nearest_neighbours_Å": {"Ag–F": 2.05, "Na–F": 2.44}, "neighbours": {"Na": "8 F (2 at 2.44, 4 at 2.55 and 2 at 2.69 Å) [distorted NaF₈ cube]", "Ag1": "4 F (2 at 2.05 and 2 at 2.06 Å) [AgF₄ square, angles 85 to 96°]", "Ag2": "6 F at 2.17 to 2.36 Å [AgF₆ octahedron, angles 76 to 105°]", "F1 and F2": "2 Ag at 2.17 to 2.20 Å (109 to 127° apart) and 2 Na at 2.44 to 2.55 Å", "F3 and F4": "3 Ag (1 at 2.05 to 2.06 and 2 at 2.35 to 2.36 Å) and 1 Na at 2.55 to 2.69 Å"}, "shortest_distances_of_other_pairs_Å": {"Ag–Ag": 3.59, "Na–Na": 3.7, "Na–Ag": 3.73}, "lowest_mixture_of_other_formulas": [{"formula": "Ag3F4", "space_group": "I-42d", "share_of_atoms": 0.35, "formation_energy_eV_per_atom": -1.241, "structure_is_by_analogy": true}, {"formula": "Na2AgF4", "space_group": "P2_1/c", "share_of_atoms": 0.35, "formation_energy_eV_per_atom": -2.275, "structure_is_from": "the Materials Project"}, {"formula": "AgF2", "space_group": "Pbca", "share_of_atoms": 0.3, "formation_energy_eV_per_atom": -1.328, "structure_is_from": "the Materials Project"}], "energy_above_that_mixture_meV_per_atom": 44}, "notes_on_the_results": {"notes": ["The crystal's relaxation began in space group Cmmm with 10 atoms in the primitive cell, and didn't keep that symmetry.", "Through its 8 F, Na shares edges with 2 Na and 10 Ag. Through its 4 F, Ag1 shares edges with 2 Na, and corners with 8 Ag (Ag–F–Ag 120 to 123°). Through its 6 F, Ag2 shares edges with 4 Na and 2 Ag, and corners with 6 Ag (Ag–F–Ag 109 to 127°).", "Another structure of this formula, one from Alexandria in space group Cmmm, lies 1 meV per atom above the crystal, which counts as a tie, and has nearly the same volume.", "Without a U, the gap in r²SCAN of a compound with moments on an open d shell can be several times too narrow."]}, "run_times": {"relaxation_and_ground_state": ["The learned potential PET-MAD, first guess at the structure, which DFT may not use (10 atoms): 14 s on 4 vCPUs (AMD EPYC).", "r²SCAN single point, 7 runs (10 atoms): from 6 s (180 k-points, light settings) to 19 s (54 k-points, spin-polarised) on 4 vCPUs, summing to 78 s.", "r²SCAN single point, 9 runs (spin-polarised): from 10 s (20 atoms, 90 k-points, light settings) to 46 s (20 atoms, 300 k-points) on 16 vCPUs, summing to 2.8 min.", "r²SCAN relaxation (10 atoms, 250 k-points, spin-polarised, 6 steps): 40 s on 4 vCPUs (Intel Xeon 6975P-C).", "r²SCAN relaxation (20 atoms, 120 k-points, spin-polarised, 9 steps): 28 s on 16 vCPUs (AMD EPYC).", "r²SCAN single point with band energies, 2 runs (20 atoms, 300 k-points, spin-polarised): 45 s (bands at 16 k-points) and 71 s (bands at 85 k-points) on 16 vCPUs.", "Together these used 92 vCPU-minutes."]}}